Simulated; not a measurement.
{"formula": "LaMoON2", "space_group": "P2_1/c", "property": "relaxed structure and formation energy", "method": {"name": "r²SCAN", "program": "dft", "known_error": "On compounds other than oxides and halides in our tests, it missed measured formation enthalpies by 0.06 eV per atom and volumes by 1.6% on average. Its competing phases and elements may have used any of our builds. Put on one zero, their energies agreed within 0.13 meV per atom in nine of ten, but about one magnetic run in fifty ended in another state."}, "notes": ["A learned potential took the relaxation's first steps, and DFT finished it. No distortion of lower symmetry was looked for, except any that an order of spins or orbitals brings, so the crystal may be unstable against one.", "The hull is built from a list of measured and predicted phases of these elements, in the same method. Most of those were relaxed by a learned potential and then loosely by DFT, which in a few left the potential's cell as it was.", "In our tests the cohesive energies of 22 transition metals missed by 0.4 eV per atom on average, and a compound carries its elements' errors in proportion.", "The states at the Fermi level are averaged over about 0.1 eV.", "A label such as La1 counts that element's sites, in the structure's order.", "The formation energy is relative to double hcp La, bcc Mo, O₂ molecules and N₂ molecules.", "Our list of phases has no other structure of this formula, so none was compared."], "structure": {"cell": {"a": 7.929, "b": 7.944, "c": 11.314, "beta": 134.43}, "sites": [["La", "4e", 0.0198, 0.2383, 0.0085], ["La", "4e", 0.479, 0.7369, 0.4894], ["Mo", "4e", 0.0276, 0.0022, 0.2674], ["Mo", "4e", 0.4924, 0.5044, 0.2326], ["O", "4e", 0.2089, 0.5254, 0.5], ["O", "4e", 0.2974, 0.0223, 0.7975], ["N", "4e", 0.0033, 0.7492, 0.2313], ["N", "4e", 0.2212, 0.5206, 0.9998], ["N", "4e", 0.2872, 0.0173, 0.287], ["N", "4e", 0.4923, 0.2481, 0.2258]], "relaxed_in": "r²SCAN", "before_relaxation": {"source": "a calculated one from the Open Quantum Materials Database", "space_group": "P2_1/c", "cell": {"a": 7.926, "b": 7.95, "c": 11.322, "beta": 134.29}, "sites": [["La", "4e", 0.0235, 0.2378, 0.0099], ["La", "4e", 0.4749, 0.7385, 0.4874], ["Mo", "4e", 0.0263, 0.0021, 0.2672], ["Mo", "4e", 0.4912, 0.5045, 0.2326], ["O", "4e", 0.2047, 0.5278, 0.5], ["O", "4e", 0.303, 0.0251, 0.8032], ["N", "4e", 0.0052, 0.7493, 0.2299], ["N", "4e", 0.2168, 0.5227, 0.9998], ["N", "4e", 0.2904, 0.0198, 0.2903], ["N", "4e", 0.4919, 0.2485, 0.2234]]}}, "values": {"formation_energy_eV_per_atom": -1.777, "energy_above_hull_meV_per_atom": 0, "cohesive_energy_eV_per_atom": 6.17, "band_gap_eV": 0.0, "states_at_fermi_level_per_eV_per_atom": 0.14, "unenhanced_sommerfeld_coefficient_mJ_per_K2_per_mol_of_atoms": 0.33, "density_g_per_cm3": 7.28, "volume_Å3_per_atom": 12.72, "magnetic_order": "none", "dimensions_of_bonding": 3, "is_polar": false, "nearest_neighbours_Å": {"Mo–N": 1.91, "Mo–O": 2.14, "La–O": 2.42}, "neighbours": {"La1": "3 O (1 at 2.43, 1 at 2.62 and 1 at 3.01 Å) and 8 N at 2.59 to 3.14 Å [1 more O at 3.35 Å]", "La2": "3 O (1 at 2.42, 1 at 2.58 and 1 at 2.79 Å) and 7 N at 2.60 to 3.07 Å [1 more O at 3.17 Å]", "Mo1 and Mo2": "4 N at 1.91 to 2.04 Å and 2 O at 2.14 to 2.19 Å [MoN₄O₂ octahedron, angles 82 to 95°]", "O1": "2 Mo at 2.18 and 2.19 Å (163° apart) and 3 La (1 at 2.43, 1 at 2.62 and 1 at 2.79 Å)", "O2": "2 Mo at 2.14 Å (149° apart) and 3 La (1 at 2.42, 1 at 2.58 and 1 at 3.01 Å)", "N1 and N4": "2 Mo at 1.98 to 2.04 Å (166 to 167° apart) and 4 La at 2.59 to 3.08 Å", "N2 and N3": "2 Mo at 1.91 Å (159 to 168° apart) and 3 La at 2.66 to 2.87 Å"}, "shortest_distances_of_other_pairs_Å": {"La–Mo": 3.31, "Mo–Mo": 3.76, "La–La": 3.77}, "lowest_mixture_of_other_formulas": [{"formula": "La2O3", "space_group": "P-3m1", "share_of_atoms": 0.333, "formation_energy_eV_per_atom": -3.683, "structure_is_from": "the Materials Project"}, {"formula": "LaMoN3", "space_group": "C2/c", "share_of_atoms": 0.333, "formation_energy_eV_per_atom": -1.101, "structure_is_from": "the Materials Project"}, {"formula": "Mo5N6", "space_group": "P6_3/mcm", "share_of_atoms": 0.293, "formation_energy_eV_per_atom": -0.595, "structure_is_by_analogy": true}, {"formula": "N2", "space_group": "Pa-3", "share_of_atoms": 0.04, "formation_energy_eV_per_atom": -0.016, "structure_is_from": "the Materials Project"}], "energy_above_that_mixture_meV_per_atom": -8}, "notes_on_the_results": {"notes": ["Through its 3 O and 8 N, La1 shares faces with 4 La and 6 Mo, edges with 2 La and 2 Mo, and corners with 9 La. Through its 3 O and 7 N, La2 shares faces with 3 La and 4 Mo, edges with 3 La and 4 Mo, and corners with 9 La. Through its 2 O and 4 N, each Mo shares faces with 5 La, edges with 3 La, and corners with 6 Mo (Mo–N/O–Mo 149 to 168°).", "No lower state came from starting with parallel spins."]}, "run_times": {"relaxation_and_ground_state": ["The learned potential PET-MAD, first guess at the structure, which DFT may not use (40 atoms): 12 s on 4 vCPUs (AMD EPYC).", "r²SCAN single point, 5 runs (40 atoms): from 15 s (72 k-points, light settings) to 33 s (72 k-points, spin-polarised, light settings) on 16 vCPUs (AMD EPYC), summing to 2.0 min.", "r²SCAN relaxation, 2 runs (40 atoms, 6 steps): 37 s (90 k-points) and 83 s (200 k-points) on 16 vCPUs (AMD EPYC).", "r²SCAN single point with band energies (40 atoms, 96 k-points, bands at 152 k-points): 67 s on 16 vCPUs (AMD EPYC).", "Together these used 82 vCPU-minutes."]}}